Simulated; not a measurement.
{"series": "Loss of X from InEt2X as a radical, in the gas", "what_changes": "the ligand X", "about": "These values are gathered from the members' own records, and the series may have further members that aren't given here. A pair of members is compared in the methods that have both. The methods disagree on it if two put it in opposite orders, each by more than any stated margin, and it's otherwise too close to tell if one is within that margin. Signs are counted likewise. A percentage is null where the mean size is within the margin. Agreement between methods doesn't show that they're right.", "quantities": [{"quantity": "the reaction's enthalpy at 298 K, in kJ/mol", "methods_and_checks": ["Single points, in Gaussian bases, on PBE0-D3(BJ) structures, with shared vibrational and spin–orbit terms. CCSD(T) is in a triple-zeta basis, with MP2's correction to quadruple zeta. A member may never have been made. The check that follows covers only the members that are marked as within it. On 36 measured main-group bond enthalpies (nearly all to H, halogens or alkyls, and none of them to Ga or In), ωB97M-V is off by a mean of 10 kJ/mol (3.1%), and passes the marks that were set beforehand."], "members": [{"member": "InHEt2 (X = H)", "ωB97M-V": 298.7, "PBE0-D3(BJ)": 281.1, "r²SCAN-D4": 280.9, "ωB97M(2)": 295.6, "CCSD(T)": 294.7}, {"member": "InEt3 (X = Et)", "ωB97M-V": 242.4, "PBE0-D3(BJ)": 226.5, "r²SCAN-D4": 208.2, "ωB97M(2)": 244.6, "CCSD(T)": 241.6}, {"member": "InEt2(hmds) (X = hmds, bis(trimethylsilyl)amido)", "ωB97M-V": 359.7, "PBE0-D3(BJ)": 340.4, "r²SCAN-D4": 326.6, "ωB97M(2)": 364.0, "CCSD(T)": 364.6}], "agreement": {"margin": 4.0, "all methods": {"on_each_member's_sign": {"agree": 3, "disagree": 0}, "on_each_pair's_order": {"agree": 3, "disagree": 0}}, "PBE0-D3(BJ) against ωB97M-V": {"on_each_member's_sign": {"agree": 3, "disagree": 0}, "on_each_pair's_order": {"agree": 3, "disagree": 0}, "mean_difference": -17.6, "mean_absolute_difference_as_percent_of_the_mean_size": 5.9, "mean_absolute_difference_in_changes_between_members_as_percent_of_their_mean_size": 2.9}, "r²SCAN-D4 against ωB97M-V": {"on_each_member's_sign": {"agree": 3, "disagree": 0}, "on_each_pair's_order": {"agree": 3, "disagree": 0}, "mean_difference": -28.4, "mean_absolute_difference_as_percent_of_the_mean_size": 9.4, "mean_absolute_difference_in_changes_between_members_as_percent_of_their_mean_size": 14.0}, "ωB97M(2) against ωB97M-V": {"on_each_member's_sign": {"agree": 3, "disagree": 0}, "on_each_pair's_order": {"agree": 3, "disagree": 0}, "mean_difference": 1.13, "mean_absolute_difference_as_percent_of_the_mean_size": 1.1, "mean_absolute_difference_in_changes_between_members_as_percent_of_their_mean_size": 6.3}, "CCSD(T) against ωB97M-V": {"on_each_member's_sign": {"agree": 3, "disagree": 0}, "on_each_pair's_order": {"agree": 3, "disagree": 0}, "mean_difference": 0.0333, "mean_absolute_difference_as_percent_of_the_mean_size": 1.1, "mean_absolute_difference_in_changes_between_members_as_percent_of_their_mean_size": 7.6}}}, {"quantity": "the length of the bond that breaks, in Å", "methods_and_checks": ["Relaxed in PBE0-D3(BJ), in the DFT code. On 33 measured gas-phase bond lengths, PBE0-D3(BJ) is off by a mean of 0.009 Å (0.5%), and passes the marks that were set beforehand."], "members": [{"member": "InHEt2 (X = H)", "PBE0-D3(BJ)": 1.742}, {"member": "InEt3 (X = Et)", "PBE0-D3(BJ)": 2.179}, {"member": "InEt2(hmds) (X = hmds, bis(trimethylsilyl)amido)", "PBE0-D3(BJ)": 2.107}]}]}